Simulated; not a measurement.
{"formula": "ZrRhAs", "space_group": "F-43m", "property": "band gap", "method": {"name": "HSE06, without phonons or spin–orbit coupling, but for the values that name the coupling", "program": "dft"}, "notes": ["HSE06's band edges were sought on its k-mesh, at points where the ground state's bands lie at or near their edges, and where its own levels pointed to a narrower gap. So a place that symmetry doesn't fix is usually taken from those bands, and is only rough.", "Coordinates of k are in the reciprocal axes of the conventional cell."], "caution": "The crystal's structure or ground state is in some doubt; see the notes after the results.", "structure": {"cell": {"a": 6.072}, "sites": [["Zr", "4a", 0, 0, 0], ["Rh", "4c", 0.25, 0.25, 0.25], ["As", "4b", 0.5, 0.5, 0.5]], "relaxed_in": "r²SCAN", "starting_structure": "a calculated one, made by putting other elements into a structure from the Materials Project or the Crystallography Open Database and relaxing it with the learned potential PET-OMat"}, "values": {"band_gap_eV": 1.72, "gap_type": "indirect", "valence_top_at": "Γ", "conduction_bottom_at": "near k = (0.5, 0, 0)", "least_direct_gap_eV": 1.98, "least_direct_gap_at": "near k = (0.06, 0.06, 0)", "band_gap_with_spin_orbit_eV": 1.66}, "ground_state": {"method": "r²SCAN", "program": "dft", "energy_above_hull_meV_per_atom": 9, "band_gap_eV": 1.48, "magnetic_order": "none"}, "notes_on_the_results": {"notes": ["The gap with spin–orbit coupling is HSE06's, less the 0.06 eV that the coupling takes from the gap in r²SCAN on this structure.", "The remaining notes are on the crystal's structure and ground state.", "The crystal lies 9 meV per atom above another structure of this formula, one built by analogy with a form of ZrRhP, in space group Pnma."], "on_the_method": {"known_error": "In our tests on 13 compounds of Ru, Rh or Os without moments, to which it gave under 2.3 eV, HSE06's gap was always wider than the measured one, by 0.35 eV on average."}}, "run_times": {"this_property": ["HSE06 single point with band energies (3 atoms, 7×7×7 k-mesh, bands at 4 k-points): 16 s on 16 vCPUs (AMD EPYC).", "r²SCAN+SOC single point with band energies (3 atoms, 6×6×6 k-mesh, with a search for the band edges over many further k-points): 12 s on 4 vCPUs (AMD EPYC).", "Together these used 5.1 vCPU-minutes.", "Of these, the runs added for a study of the band edges with spin–orbit coupling (methods run: r²SCAN+SOC) used 48 vCPU-seconds.", "A calculation may also rest on runs that weren't added for it."]}}